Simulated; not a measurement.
{"formula": "DyRh4B4", "space_group": "P4_2/nmc", "property": "Raman spectrum", "method": {"name": "harmonic modes at Γ, from force constants by perturbation theory in r²SCAN", "program": "Our DFT code, with our own scripts for the modes and their symmetries", "known_error": "In our tests on 8 metals, half of 23 measured Raman lines were met within 2.1%, but three were 13 to 15% off."}, "notes": ["Only a few kinds of bond are examined in naming a mode's motion, so it may also stretch others.", "The lines' areas aren't calculated.", "The k-points can move a metal's low modes far: in our tests a denser mesh raised one by half in one metal, and made a large imaginary one real in another.", "Our tests of these vibrations against measurement had no crystal with a partly filled 4f shell in the core.", "The remaining notes are on the crystal's structure and ground state.", "Dy is calculated as trivalent, with its 4f electrons held in the core, so their moment and levels are left out. Its PAW file is pslibrary's, regenerated with an added f projector that was set by agreement with VASP."], "caution": "Some of these results are doubtful; see the notes after them.", "values": {"lines_allowed_by_symmetry": 18, "strongest_line_cm-1": null, "strongest_line_percent_of_area": null, "strongest_line_efficiency_1e-9_per_cm_per_sr": null, "total_efficiency_1e-9_per_cm_per_sr": null, "lines": [{"frequency_cm-1": 63, "symmetry": "Eg", "kinetic_energy_and_motion": "Dy 51%, Rh 43%"}, {"frequency_cm-1": 105, "symmetry": "B1g", "kinetic_energy_and_motion": "Dy 79%, Rh 21%"}, {"frequency_cm-1": 106, "symmetry": "Eg", "kinetic_energy_and_motion": "Rh 55%, Dy 42%"}, {"frequency_cm-1": 125, "symmetry": "Eg", "kinetic_energy_and_motion": "Rh 94%"}, {"frequency_cm-1": 137, "symmetry": "B2g", "kinetic_energy_and_motion": "Rh 98%"}, {"frequency_cm-1": 151, "symmetry": "B1g", "kinetic_energy_and_motion": "Rh 79%, Dy 20%"}, {"frequency_cm-1": 165, "symmetry": "A1g", "kinetic_energy_and_motion": "Rh 94%"}, {"frequency_cm-1": 168, "symmetry": "Eg", "kinetic_energy_and_motion": "Rh 92%"}, {"frequency_cm-1": 289, "symmetry": "B1g", "kinetic_energy_and_motion": "Rh 97%"}, {"frequency_cm-1": 293, "symmetry": "A1g", "kinetic_energy_and_motion": "Rh 98%"}, {"frequency_cm-1": 319, "symmetry": "Eg", "kinetic_energy_and_motion": "B 88%; stretches Rh–B"}, {"frequency_cm-1": 433, "symmetry": "A1g", "kinetic_energy_and_motion": "B 94%; shifts B₂ groups"}, {"frequency_cm-1": 446, "symmetry": "B2g", "kinetic_energy_and_motion": "B 98%; turns B₂ groups"}, {"frequency_cm-1": 454, "symmetry": "Eg", "kinetic_energy_and_motion": "B 96%; shifts B₂ groups"}, {"frequency_cm-1": 472, "symmetry": "B1g", "kinetic_energy_and_motion": "B 98%; shifts B₂ groups"}, {"frequency_cm-1": 495, "symmetry": "Eg", "kinetic_energy_and_motion": "B 99%; stretches Rh–B"}, {"frequency_cm-1": 678, "symmetry": "B1g", "kinetic_energy_and_motion": "B 98%; stretches B–B"}, {"frequency_cm-1": 720, "symmetry": "A1g", "kinetic_energy_and_motion": "B 98%; stretches B–B"}], "optical_modes_by_where_symmetry_allows_them": {"Raman": "4A1g + 5B1g + 2B2g + 7Eg", "infrared": "4A2u + 6Eu", "neither Raman nor infrared": "2A1u + 2A2g + 2B1u + 4B2u"}}, "structure": {"origin_choice": 2, "cell": {"a": 5.304, "c": 7.41}, "sites": [["Dy", "2a", 0.75, 0.25, 0.75], ["Rh", "8g", 0.25, 0.5016, 0.6045], ["B", "8g", 0.25, 0.0801, 0.8999]], "relaxed_in": "r²SCAN", "starting_structure": "a calculated one from the Materials Project"}, "ground_state": {"method": "r²SCAN", "program": "our DFT code", "energy_above_hull_meV_per_atom": 16, "magnetic_order_without_4f_moments": "none"}, "notes_on_the_results": {"notes": ["In r²SCAN the crystal has no gap, so any laser would be in resonance.", "A separate calculation of its harmonic spectrum, by frozen waves, found no imaginary mode at its own wavevectors."]}, "run_times": {"this_property": ["Our DFT code, r²SCAN DFPT Γ-point phonons with their ground state (18 atoms, 490 k-points): 52 min on 16 vCPUs (Intel Xeon)."]}}